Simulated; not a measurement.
{"what": "The least recoil energy that knocks CH₃ off a surface, as in sputtering and in the ion step of plasma atomic layer etching", "surface": "Si(111), with one CH₃ on each top Si atom", "kick": "It's given to the group CH₃, led by its C, along the outward normal. All its atoms get the same velocity, whereas a real collision usually hits one. Of a recoil of the C alone, only 80% would be the motion of the group as a whole, so its threshold could be quite different.", "series": "Other records change the material, its ending, the modifier, its coverage, the kicked atoms or the angle.", "method": "Born–Oppenheimer molecular dynamics in plane-wave PAW DFT, with r²SCAN in VASP, a cutoff of 400 eV and no dipole correction. It has a shifted 2×2 mesh, Gaussian smearing of 0.08 eV, whose free energy it follows, and the PAW files C, H and Si.", "search": "The kicked atoms are given one common velocity, and the rest start still, at 0 K. Velocity Verlet moves them on VASP's forces, with no thermostat and a time step that keeps each move under about 0.1 Å. As bonds stretch, the electrons are solved again from spin-polarised starts, and a lower state is taken. A trial near the threshold then goes back to about where that state became the lower. The energy that it still gains is added to the outward motion of the kicked atoms and their ligands. A trial ends once the leading atom has turned back, or has come clear, with whatever it carries, by 2.5 Å more than the covalent radii's sum and at least 4 Å, or by 0.8 Å less once it's over the whole slab and pulled by under 0.2 eV/Å. One that does neither in 1.6 ps or 700 steps, or that nears the slab's next image, counts as not leaving. One that is clear counts as leaving if it has energy to spare. That is its kinetic energy along the normal, less the binding that remains and the numerical drift of the total energy, of which a hot molecule, or one with atoms that weren't kicked, is charged only its rise's share. The binding comes from the slab and the fragment calculated apart, each neutral and as it stands. Kicks are tried until one that takes it off and one that doesn't lie within 6%. That assumes that a stronger kick never does less, which can fail where the atom runs into others or can take them with it. Where that seemed likely, a weaker kick was tried too.", "limits": "This is one site and one direction, and counts only the first flight. What leaves is taken to be neutral, and the electrons stay in their lowest state that was found. Their total spin is free to change, which a real flight may be too quick for, and would then cost more. There are no vibrations, which would spread the threshold, and no spin–orbit coupling, which would lower it for a heavy open-shell atom. It isn't the ion energy at which sputtering begins, since an ion passes on only part of its energy, and that has to be turned outwards.", "check_against_measurements": "Three thresholds in r²SCAN were checked against electron-beam damage. A threshold's largest part is the energy to free an atom, which was checked by 24 elements' cohesive energies, without zero-point or spin–orbit terms. In r²SCAN those are a mean of 0.36 eV (6%) off, and the differences between elements 0.51 eV (25%), of which 94% have the right sign. The three thresholds meet the marks that were set beforehand, but those differences miss theirs, of 20%, so a comparison between elemental solids is rough. Its bonds to other elements weren't checked.", "slab": "C₉H₃₆Si₅₄, over 115 Å². The slab was cut from the bulk crystal, with 3 bilayers and an H-capped back. The lowest bilayer and its H are held. Its lattice is r²SCAN+rVV10's, from our DFT code. Its free atoms were relaxed in r²SCAN in VASP, to a largest force of 0.01 eV/Å.", "threshold_in_r²SCAN": {"eV": 3.59, "between_eV": [3.503, 3.687], "found": "as the middle of those two kicks, to within 2.6%", "the_C_leaves_just_above_it_as": "CH₃", "ratio_to_the_frozen_removal_energy": 1.04}, "the_kicked_atoms": {"about": "In r²SCAN, before the kick. Bonds are judged by distance, up to 1.25 times the covalent radii's sum, but none is counted between a compound's cations, and only one for an H on a non-metal. Bader's charges scatter by about 0.1 e between like atoms, and divide a bond between the host's own atoms unreliably.", "kicked_mass_Da": 15.0, "depth_of_the_C_under_the_highest_atom_Å": 0.4, "bonds_to_the_rest_Å": {"C–Si": [1.9]}, "bonds_within_the_group_Å": {"C–H": [1.09, 1.09, 1.09]}, "Bader_charges_e": {"the_kicked_C": -0.71, "the_whole_group": -0.66, "mean_of_the_atoms_that_hold_it": {"Si": 0.59}}, "the_slab's_gap_on_these_k_points_eV": 1.42}, "frozen_removal_energy": {"about": "The energy to take the kicked atoms far away with every atom frozen, theirs and the slab's, as single points on the r²SCAN structure. The slab and the free atoms are each neutral, and each the lowest that a few starting spins led to. The other methods start from r²SCAN's electronic states, and only rVV10 has long-range dispersion. Nothing relaxes, so it's more than a desorption energy.", "eV": {"r²SCAN": 3.45, "r²SCAN+rVV10": 3.6, "PBEsol": 3.77, "RPBE": 3.11, "HSE06": 3.53}, "the_methods": "agree that it costs energy", "spread_eV": 0.66, "spread_%_of_r²SCAN's": 19.2, "moments_in_r²SCAN_μB": {"free CH₃": 1, "the slab that is left": 1.0}}, "trials_in_r²SCAN": [{"kick_eV": 3.503, "outcome": "the C turned back", "after_fs": 229, "steps_calculated": 165, "highest_rise_of_the_group's_centre_Å": 2.41, "gained_by_changes_of_spin_state_eV": 0.02, "drift_of_the_total_energy_%_of_the_kick": 0.8}, {"kick_eV": 3.687, "outcome": "CH₃ leaves", "after_fs": 83, "steps_calculated": 76, "highest_rise_of_the_group's_centre_Å": 2.62, "kinetic_energy_along_the_normal_eV": 0.22, "binding_that_remains_eV": 0.09, "spare_eV": 0.09, "gained_by_changes_of_spin_state_eV": 0.02, "drift_of_the_total_energy_%_of_the_kick": 1.1}, {"kick_eV": 3.763, "outcome": "CH₃ leaves", "after_fs": 76, "steps_calculated": 65, "highest_rise_of_the_group's_centre_Å": 2.59, "kinetic_energy_along_the_normal_eV": 0.32, "binding_that_remains_eV": 0.09, "spare_eV": 0.17, "gained_by_changes_of_spin_state_eV": 0.04, "drift_of_the_total_energy_%_of_the_kick": 1.4}, {"kick_eV": 4.24, "outcome": "CH₃ leaves", "after_fs": 58, "steps_calculated": 40, "highest_rise_of_the_group's_centre_Å": 2.59, "kinetic_energy_along_the_normal_eV": 0.82, "binding_that_remains_eV": 0.1, "spare_eV": 0.67, "gained_by_changes_of_spin_state_eV": 0.24, "drift_of_the_total_energy_%_of_the_kick": 1.2}, {"kick_eV": 5.133, "outcome": "CH₃ leaves", "after_fs": 46, "steps_calculated": 33, "highest_rise_of_the_group's_centre_Å": 2.66, "kinetic_energy_along_the_normal_eV": 1.85, "binding_that_remains_eV": 0.08, "spare_eV": 1.72, "gained_by_changes_of_spin_state_eV": 0.25, "drift_of_the_total_energy_%_of_the_kick": 1.0}], "the_slowest_flight_that_left": {"about": "In r²SCAN, after the kick of 3.687 eV. The rise, the kinetic energy and the pull are along the normal, for the centre of mass of the kicked atoms with any ligands that hung on them, less any that have broken away. Their moment is that within the PAW spheres, which hold only part of it.", "columns": ["fs", "rise_Å", "kinetic_energy_eV", "the_cell's_potential_energy_eV", "pull_back_eV_per_Å", "moment_μB"], "rows": [[8.21, 0.53, 2.64, 1.02, 2.7, 0.0], [18.71, 1.05, 1.37, 2.14, 2.06, 0.0], [32.21, 1.52, 0.69, 2.81, 0.9, 0.34], [51.71, 2.02, 0.38, 3.23, 0.42, 0.41], [77.21, 2.51, 0.23, 3.33, 0.21, 0.44]], "hardest_pull_eV_per_Å": 2.7, "at_a_rise_of_Å": 0.53, "as_CH₃_comes_clear": {"angle_from_the_normal_deg": 1, "kinetic_energy_of_its_sideways_motion_eV": 0.0, "kinetic_energy_of_its_rotation_and_vibration_eV": 0.0, "kinetic_energy_of_the_slab_eV": 0.19, "largest_move_of_an_atom_of_the_slab_Å": 0.27}}, "tests_of_the_method": {"The frozen removal energy in r²SCAN on a Γ-centred 3×3 mesh": {"eV": 3.45, "difference_eV": 0.0, "difference_%": 0.0}, "The frozen removal energy in r²SCAN with harder or semicore PAW files at 600 eV": {"eV": 3.46, "difference_eV": 0.01, "difference_%": 0.4}}, "structure": {"about": "In Å, with atoms counted from 0.", "cell": [[11.531, 0.0, 0.0], [-5.766, 9.986, 0.0], [0.0, 0.0, 24.9]], "symbols": ["Si", "Si", "Si", "Si", "Si", "Si", "Si", "Si", "Si", "Si", "Si", "Si", "Si", "Si", "Si", "Si", "Si", "Si", "Si", "Si", "Si", "Si", "Si", "Si", "Si", "Si", "Si", "Si", "Si", "Si", "Si", "Si", "Si", "Si", "Si", "Si", "Si", "Si", "Si", "Si", "Si", "Si", "Si", "Si", "Si", "Si", "Si", "Si", "Si", "Si", "Si", "Si", "Si", "Si", "H", "H", "H", "H", "H", "H", "H", "H", "H", "C", "H", "H", "H", "C", "H", "H", "H", "C", "H", "H", "H", "C", "H", "H", "H", "C", "H", "H", "H", "C", "H", "H", "H", "C", "H", "H", "H", "C", "H", "H", "H", "C", "H", "H", "H"], "positions": [[1.922, 7.767, 3.496], [5.766, 1.11, 3.496], [3.844, 4.438, 3.496], [5.766, 7.767, 3.496], [9.609, 1.11, 3.496], [7.687, 4.438, 3.496], [-1.922, 7.767, 3.496], [1.922, 1.11, 3.496], [0.0, 4.438, 3.496], [0.0, 6.658, 4.28], [3.844, 0.0, 4.28], [1.922, 3.329, 4.28], [3.844, 6.658, 4.28], [7.687, 0.0, 4.28], [5.766, 3.329, 4.28], [-3.844, 6.658, 4.28], [0.0, 0.0, 4.28], [-1.922, 3.329, 4.28], [3.842, 6.658, 6.629], [7.685, 0.001, 6.629], [5.764, 3.33, 6.629], [7.686, 6.658, 6.629], [11.529, 0.001, 6.63], [9.607, 3.33, 6.629], [-0.002, 6.659, 6.629], [3.842, 0.001, 6.629], [1.92, 3.33, 6.629], [1.92, 5.549, 7.414], [-0.002, 8.878, 7.414], [3.842, 2.22, 7.414], [5.764, 5.549, 7.414], [3.842, 8.878, 7.414], [7.686, 2.22, 7.414], [-1.924, 5.549, 7.414], [-3.845, 8.878, 7.414], [-0.002, 2.22, 7.414], [5.762, 5.549, 9.764], [3.84, 8.877, 9.764], [7.685, 2.22, 9.764], [-1.925, 5.548, 9.764], [-3.847, 8.878, 9.764], [-0.003, 2.22, 9.764], [1.919, 5.548, 9.764], [-0.003, 8.878, 9.764], [3.84, 2.22, 9.764], [3.841, 4.439, 10.554], [1.919, 7.768, 10.555], [5.763, 1.11, 10.555], [7.685, 4.439, 10.554], [5.763, 7.768, 10.555], [9.606, 1.11, 10.555], [-0.003, 4.439, 10.555], [-1.925, 7.768, 10.554], [1.919, 1.11, 10.555], [1.919, 7.769, 2.0], [5.762, 1.111, 2.0], [3.841, 4.44, 2.0], [5.762, 7.769, 2.0], [9.606, 1.111, 2.0], [7.684, 4.44, 2.0], [-1.925, 7.769, 2.0], [1.919, 1.111, 2.0], [-0.003, 4.44, 2.0], [3.84, 4.442, 12.459], [2.827, 4.328, 12.851], [4.446, 3.623, 12.854], [4.247, 5.379, 12.849], [1.918, 7.771, 12.459], [0.904, 7.657, 12.851], [2.523, 6.952, 12.855], [2.325, 8.707, 12.85], [5.762, 1.113, 12.459], [4.749, 0.999, 12.851], [6.368, 0.294, 12.854], [6.169, 2.049, 12.85], [7.684, 4.443, 12.459], [6.67, 4.329, 12.851], [8.29, 3.624, 12.854], [8.091, 5.379, 12.849], [5.762, 7.771, 12.459], [4.748, 7.657, 12.851], [6.368, 6.951, 12.854], [6.169, 8.707, 12.85], [9.606, 1.113, 12.459], [8.592, 1.0, 12.851], [10.211, 0.294, 12.854], [10.012, 2.05, 12.85], [-0.004, 4.443, 12.459], [-1.018, 4.329, 12.851], [0.601, 3.623, 12.855], [0.402, 5.379, 12.85], [-1.926, 7.771, 12.459], [-2.94, 7.657, 12.85], [-1.321, 6.951, 12.854], [-1.519, 8.707, 12.85], [1.918, 1.113, 12.459], [0.904, 0.999, 12.851], [2.524, 0.293, 12.854], [2.325, 2.049, 12.85]], "held_atoms": [0, 1, 2, 3, 4, 5, 6, 7, 8, 9, 10, 11, 12, 13, 14, 15, 16, 17, 54, 55, 56, 57, 58, 59, 60, 61, 62], "kicked_atoms": [63, 64, 65, 66], "direction_of_the_kick": [0, 0, 1], "moves_of_over_0.2_Å_by_the_end_of_the_trial_at_3.687_eV": {"Si 45": [0.0, 0.0, 0.27], "C 63": [0.01, -0.01, 2.7], "H 64": [-0.03, 0.33, 2.29], "H 65": [-0.26, -0.22, 2.28], "H 66": [0.33, -0.14, 2.29]}}, "run_times": ["r²SCAN relaxation in VASP (99 atoms): 319 s on 32 vCPUs (AMD EPYC).", "single point in VASP (r²SCAN), 10 runs (95 to 99 atoms): 60 to 454 s each on 32 vCPUs (AMD EPYC, Intel Xeon).", "single points of a free atom or molecule in VASP, in several spin states (r²SCAN), 6 runs (4 atoms): 52 to 134 s each on 16 vCPUs (AMD EPYC, Intel Xeon).", "a leg of a r²SCAN trajectory in VASP, 7 runs (99 atoms): 1,857 to 4,535 s each on 32 vCPUs (AMD EPYC, Intel Xeon).", "single points in VASP (r²SCAN, r²SCAN+rVV10, PBEsol, RPBE), 2 runs (95 to 99 atoms): 133 to 245 s each on 32 vCPUs (AMD EPYC, Intel Xeon).", "single points of a free atom or molecule in VASP, in several spin states (r²SCAN, r²SCAN+rVV10, PBEsol, RPBE) (4 atoms): 86 s on 16 vCPUs (Intel Xeon).", "r²SCAN single point in VASP, with Bader's charges by critic2 (99 atoms): 153 s on 32 vCPUs (AMD EPYC).", "single points in VASP (r²SCAN, HSE06), 2 runs (95 to 99 atoms): 1,310 to 3,080 s each on 32 vCPUs (AMD EPYC).", "single points of a free atom or molecule in VASP, in several spin states (r²SCAN, HSE06) (4 atoms): 78 s on 16 vCPUs (AMD EPYC)."]}